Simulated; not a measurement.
{"film": "organosilicate glass (SiCOH) with one methyl group to each Si", "guest": "Ir", "method": "Plane-wave PAW DFT in our DFT code, at Γ, in fixed periodic cells with one added atom of the guest. Many starts were proposed by a learned potential, and r²SCAN found every structure here, with a cutoff of 330 eV, coarse grids and a held total spin. Energies are single points at those structures, with a free spin and the program's search for lower electronic states, in r²SCAN, r²SCAN+rVV10 and PBEsol at 570 eV, and in HSE06 and DD-PBE0 at 510 eV. (The cutoffs are smooth, and the program's warnings quote their upper ends, 10% higher.) Another method may prefer another site, spin or path than r²SCAN's. DD-PBE0 is PBE0 with 1/ε∞ of exact exchange, here 0.47. A full shell with a wide gap was tested for a magnetic state only in r²SCAN. There is no spin–orbit coupling, and no thermal or zero-point term. A cell's highest filled and lowest empty Kohn–Sham levels are given where they lie at the guest, shifted for its images, which can put them outside the gap.", "cells": "The film is modelled by 5 periodic cells, with no surface, which were chosen from 12 for a low energy and a wide gap. Each was built from chosen groups, with no dangling bond, by Wooten, Winer and Weaire's bond switching on our own rough springs, at a chosen 1.3 g/cm³, so its chemistry is assumed, and a deposited film has more defects. The learned potential PET-MAD-S 1.6 then relaxed each, with or without a brief anneal, and kept whichever of 70 or more local disturbances lowered it, and r²SCAN+rVV10 relaxed it to zero stress. This record uses 3 of them.", "check_against_measurements": "We found no measured energy of solution or charge level to check these against. Ten ions' bonds in silica, two silicate glasses and As₂Se₃ were a mean of 3.7% from those in X-ray absorption, and mostly too long, which missed our mark of 3%. The measured ions have compensating charges nearby, which these lack, and six are in a glass of another composition.", "known_errors": "Cells scatter by a median 0.14 eV, and in 10 trials another seed's first search moved the stablest energy by a mean of 0.15 eV (each about 6% of a typical one), and at worst by 0.65 eV. In cells four times as large, 9 energies at charge +1 moved by a mean of 0.02 eV (about 1%), 16 at +2 by 0.10 eV (2%), and 10 at higher charges by 0.25 eV (5%), and at worst by 0.53 eV. About a tenth of charged sites have a potential that is centred away from the guest, and can be further off. VASP's r²SCAN, at the same structures, differed from 21 energies of solution by a mean of 0.04 eV (1.5%). A search twice as hard found a site over 0.1 eV lower for 16 of 81 charges, and ended that much higher for 3. Real films have rarer and deeper sites, and other defects, than a few small cells do, and their density may differ.", "film_alone": {"atoms_in_a_cell": {"Si": 22, "C": 22, "O": 33, "H": 66}, "density_g_per_cm3": 1.5, "r²SCAN_permittivity_at_Γ_as_a_median_of_three_cells": {"static": 3.07, "optical": 2.14}, "gap_at_Γ_eV": {"r²SCAN": 6.06, "r²SCAN+rVV10": 5.91, "PBEsol": 5.47, "HSE06": 6.88, "DD-PBE0": 9.55}}, "definitions": "An energy of solution is that of moving one atom from its own crystal (fcc Ir, relaxed in each semilocal method on a dense mesh), or from the vacuum, to the lowest site found in a cell. Any electrons go to or from the middle of that method's gap. A real contact sets another Fermi level, and each eV higher adds the charge × 1 eV, so a negative energy needn't mean that the metal dissolves. A charge is the whole cell's, and needn't be the guest's oxidation state. Its images are corrected by Kumagai and Oba's scheme. Charges from −1 to +2 were tried. A learned potential relaxed over 100 starts in a cell, in its voids and its bonds, and at each charge r²SCAN relaxed the lowest few and some others. The guest replaces no atom, so a slow reaction with the film could end lower. A charge has values only if r²SCAN leaves no loose electron, hole or spin in the film in at least half of the cells, though the film's own bonds may take up or give a pair of electrons. A level under 0 or over the gap lies in a band. Two of the film's atoms count as bonded up to 0.33 Å over their covalent radii's sum, unless both are Si, Ge, B or P and they share two or more N, O or C neighbours. A bond is listed as broken or made only if their distance also changes by over 0.5 Å, and a metal's contacts with metals, Si or Ge aren't listed.", "stablest_charge_at_mid-gap": {"r²SCAN": "0", "r²SCAN+rVV10": "0", "PBEsol": "0", "HSE06": "0", "DD-PBE0": "0"}, "its_mean_energy_of_solution_eV": {"from_its_crystal": {"r²SCAN": 3.93, "r²SCAN+rVV10": 4.05, "PBEsol": 4.21}, "from_the_free_atom": {"r²SCAN": -3.17, "r²SCAN+rVV10": -3.52, "PBEsol": -4.16, "HSE06": -2.58, "DD-PBE0": -1.99}}, "references'_moments_μB": {"the_free_atom": 3.0}, "mean_charge_levels_over_the_valence_edge_eV": {"r²SCAN": {"+2/+1": -0.57, "+1/0": 2.38, "0/−1": 3.68}, "r²SCAN+rVV10": {"+2/+1": -0.55, "+1/0": 2.41, "0/−1": 3.66}, "PBEsol": {"+2/+1": -0.94, "+1/0": 2.31, "0/−1": 3.21}, "HSE06": {"+2/+1": 0.23, "+1/0": 3.02, "0/−1": 4.31}, "DD-PBE0": {"+2/+1": 2.17, "+1/0": 4.55, "0/−1": 5.97}}, "methods_agree_on": {"the_stablest_charge": true, "the_sign_from_its_crystal": true, "the_sign_from_the_free_atom": true}, "by_charge": {"−1": {"mean_from_its_crystal_eV": {"r²SCAN": 4.58, "r²SCAN+rVV10": 4.76, "PBEsol": 4.69}, "mean_from_the_free_atom_eV": {"r²SCAN": -2.52, "r²SCAN+rVV10": -2.82, "PBEsol": -3.68, "HSE06": -1.7, "DD-PBE0": -0.79}, "r²SCAN_lowest_sites": {"cell 1": {"from_its_crystal_eV": 4.61, "charge_correction_in_that_eV": 0.49, "film's_bonds_changed": {"broken": {"Si–C": 1, "C–H": 1}}, "neighbours_Å": "H 1.53, C 2.08, C 2.14, Si 2.21", "guest's_Bader_charge_e": -0.53, "cell's_moment_μB": 0, "highest_filled_level": {"over_the_film's_valence_edge_eV": 4.07, "share_on_the_guest": 0.52}, "lowest_empty_level": {"over_the_film's_valence_edge_eV": 6.91, "share_on_the_guest": 0.29}, "atoms_within_3.6_Å_of_the_guest_xyz": "H 0.28 0.54 -1.41; C -1.16 1.72 -0.19; C 0.28 -2.01 0.67; Si 1.72 1.31 0.44; H -2.18 1.34 -0.38; H -1.19 2.27 0.76; H -0.58 -2.61 0.36; H 0.32 -2.05 1.76; H -0.94 2.45 -0.97; H -2.32 -0.68 1.49; H -2.04 -1.69 -1.27; H -0.64 0.26 3.15; Si 1.81 -2.68 0.00; O 2.87 0.63 1.41; O 2.58 1.79 -0.88; O 1.41 2.75 1.23; H -0.57 -1.27 -3.04; H 0.20 1.80 3.02"}, "cell 2": {"from_its_crystal_eV": 4.48, "charge_correction_in_that_eV": 0.55, "film's_bonds_changed": {"broken": {"Si–C": 1, "C–H": 1}}, "neighbours_Å": "H 1.56, C 2.04, C 2.15, Si 2.20", "guest's_Bader_charge_e": -0.52, "cell's_moment_μB": 0, "highest_filled_level": {"over_the_film's_valence_edge_eV": 4.16, "share_on_the_guest": 0.58}, "lowest_empty_level": {"over_the_film's_valence_edge_eV": 6.9, "share_on_the_guest": 0.34}, "atoms_within_3.6_Å_of_the_guest_xyz": "H -0.11 -0.42 1.50; C 1.86 -0.61 0.60; C -1.06 0.09 -1.87; Si 0.04 1.95 1.01; H 2.02 -1.47 -0.08; H -1.84 -0.68 -1.71; H 2.60 0.16 0.36; H 2.03 -0.95 1.62; H -1.60 1.03 -2.06; H -2.63 -0.03 1.73; O -0.85 3.13 0.23; O -0.54 2.04 2.58; O 1.49 2.77 1.16; Si -0.21 -0.37 -3.39"}, "cell 3": {"from_its_crystal_eV": 4.65, "charge_correction_in_that_eV": 0.53, "film's_bonds_changed": {"broken": {"Si–C": 1, "C–H": 1}}, "neighbours_Å": "H 1.53, C 2.11, C 2.18, Si 2.18, O 2.54", "guest's_Bader_charge_e": -0.42, "cell's_moment_μB": 0, "highest_filled_level": {"over_the_film's_valence_edge_eV": 4.24, "share_on_the_guest": 0.72}, "atoms_within_3.6_Å_of_the_guest_xyz": "H 0.75 -0.95 0.93; C 0.35 1.51 1.43; C 0.05 -1.24 -1.79; Si -1.59 -1.24 0.84; O -0.92 1.86 -1.47; H 1.34 1.93 1.17; H 0.77 -0.72 -2.44; H -0.91 -1.15 -2.32; H 0.42 1.18 2.47; H -0.34 2.36 1.42; H 2.77 -0.97 0.92; O -2.79 -1.63 -0.26; O -1.16 -2.74 1.43; O -2.47 -0.72 2.17; Si -2.53 2.07 -1.14; Si 0.52 -3.00 -1.84; H -2.71 1.95 1.31"}}}, "0": {"mean_from_its_crystal_eV": {"r²SCAN": 3.93, "r²SCAN+rVV10": 4.05, "PBEsol": 4.21}, "mean_from_the_free_atom_eV": {"r²SCAN": -3.17, "r²SCAN+rVV10": -3.52, "PBEsol": -4.16, "HSE06": -2.58, "DD-PBE0": -1.99}, "r²SCAN_lowest_sites": {"cell 1": {"from_its_crystal_eV": 4.01, "film's_bonds_changed": {"broken": {"Si–C": 1}}, "neighbours_Å": "C 2.00, Si 2.21, O 2.28, O 2.59", "guest's_Bader_charge_e": -0.43, "cell's_moment_μB": 1.0, "guest's_Hirshfeld_moment_μB": 0.89, "highest_filled_level": {"over_the_film's_valence_edge_eV": 2.14, "share_on_the_guest": 0.84}, "lowest_empty_level": {"over_the_film's_valence_edge_eV": 3.6, "share_on_the_guest": 0.79}, "atoms_within_3.6_Å_of_the_guest_xyz": "C 0.19 -0.95 -1.74; Si -1.28 -1.59 0.85; O 0.45 1.16 1.91; H -0.71 -0.63 -2.30; H 1.08 -0.58 -2.27; O 1.11 2.33 -0.26; H 0.18 -2.04 -1.75; Si 0.47 2.67 1.21; O -2.49 -0.94 1.77; O -0.49 -2.57 1.92; O -2.01 -2.63 -0.19; H 2.99 -0.51 1.43; Si 1.45 0.47 3.06; H 0.07 1.61 -3.10; O -1.04 3.20 1.06"}, "cell 2": {"from_its_crystal_eV": 3.92, "film's_bonds_changed": {"broken": {"Si–C": 1, "C–H": 1}}, "neighbours_Å": "H 1.52, C 2.05, C 2.12, Si 2.26", "guest's_Bader_charge_e": -0.19, "cell's_moment_μB": 1.0, "guest's_Hirshfeld_moment_μB": 0.53, "highest_filled_level": {"over_the_film's_valence_edge_eV": 2.36, "share_on_the_guest": 0.4}, "lowest_empty_level": {"over_the_film's_valence_edge_eV": 3.53, "share_on_the_guest": 0.46}, "atoms_within_3.6_Å_of_the_guest_xyz": "H -1.02 -0.70 0.89; C 1.35 -1.04 1.13; C -1.57 -0.28 -1.39; Si -0.51 1.67 1.44; H 2.20 -0.36 1.27; H 1.67 -1.88 0.50; H -2.07 0.69 -1.48; H 1.01 -1.41 2.10; H -2.32 -0.99 -1.02; O 1.88 1.15 -1.84; O -1.59 2.64 0.69; O 0.85 2.55 1.68; Si -0.84 -0.80 -2.99; H -0.53 2.85 -1.47; O -1.11 1.34 2.93; O 0.17 -2.06 -2.72"}, "cell 3": {"from_its_crystal_eV": 3.86, "film's_bonds_changed": {"broken": {"Si–C": 1, "C–H": 1}}, "neighbours_Å": "H 1.53, C 2.08, C 2.12, Si 2.25, O 2.35", "guest's_Bader_charge_e": -0.15, "cell's_moment_μB": 1.0, "guest's_Hirshfeld_moment_μB": 0.57, "highest_filled_level": {"over_the_film's_valence_edge_eV": 2.35, "share_on_the_guest": 0.4}, "lowest_empty_level": {"over_the_film's_valence_edge_eV": 3.61, "share_on_the_guest": 0.49}, "atoms_within_3.6_Å_of_the_guest_xyz": "H 0.71 -1.06 0.85; C 0.67 1.23 1.53; C 0.46 -1.26 -1.64; Si -1.51 -1.35 0.98; O -0.76 1.81 -1.29; H -0.44 -1.06 -2.24; H -0.13 1.98 1.67; H 1.28 -0.73 -2.14; H 1.57 1.74 1.16; H 0.89 0.77 2.48; H 2.58 -0.95 1.34; O -2.63 -1.68 -0.18; Si -2.40 2.05 -1.01; O -0.97 -2.79 1.53; O -2.31 -0.78 2.29; O -3.14 0.68 -1.34; H -2.60 1.89 1.44"}}}, "+1": {"mean_from_its_crystal_eV": {"r²SCAN": 4.57, "r²SCAN+rVV10": 4.6, "PBEsol": 4.63}, "mean_from_the_free_atom_eV": {"r²SCAN": -2.53, "r²SCAN+rVV10": -2.97, "PBEsol": -3.74, "HSE06": -2.15, "DD-PBE0": -1.77}, "r²SCAN_lowest_sites": {"cell 1": {"from_its_crystal_eV": 4.59, "charge_correction_in_that_eV": 0.51, "film's_bonds_changed": {"broken": {"Si–C": 1}}, "neighbours_Å": "H 1.66, C 2.04, O 2.15, Si 2.28, O 2.49", "guest's_Bader_charge_e": 0.01, "cell's_moment_μB": 0, "highest_filled_level": {"over_the_film's_valence_edge_eV": -0.25, "share_on_the_guest": 0.64}, "lowest_empty_level": {"over_the_film's_valence_edge_eV": 3.61, "share_on_the_guest": 0.46}, "atoms_within_3.6_Å_of_the_guest_xyz": "H 0.17 1.24 -1.09; C 2.00 0.30 -0.28; O 0.55 -1.77 1.10; C -0.89 1.86 -0.88; Si -0.15 -1.31 -1.86; O -2.36 0.23 0.75; H 2.21 1.34 -0.01; H 2.55 -0.35 0.40; H 2.36 0.13 -1.30; H -0.62 2.69 -0.23; Si -2.61 1.24 -0.54; H -0.82 2.20 -1.92; O 0.93 0.03 2.89; O 0.12 -2.80 -1.26; Si 0.91 -3.11 0.11; Si 0.80 -1.58 2.77; O 0.98 -1.05 -2.99; O -1.57 -1.30 -2.63"}, "cell 2": {"from_its_crystal_eV": 4.67, "charge_correction_in_that_eV": 0.49, "film's_bonds_changed": {"broken": {"Si–C": 1, "C–H": 1}}, "neighbours_Å": "H 1.53, C 2.00, C 2.04, Si 2.33, O 2.42", "guest's_Bader_charge_e": 0.07, "cell's_moment_μB": 0, "highest_filled_level": {"over_the_film's_valence_edge_eV": -0.82, "share_on_the_guest": 0.65}, "lowest_empty_level": {"over_the_film's_valence_edge_eV": 2.23, "share_on_the_guest": 0.41}, "atoms_within_3.6_Å_of_the_guest_xyz": "H -1.01 -0.61 0.98; C 1.11 -1.44 0.81; C -1.56 -0.64 -1.16; Si -0.74 1.40 1.71; O 1.66 0.78 -1.58; H 1.89 -0.84 1.30; H -2.16 0.28 -1.26; H 1.53 -2.02 -0.01; H 0.61 -2.08 1.54; H -2.19 -1.38 -0.67; H -0.74 2.46 -1.28; O 0.66 2.17 1.95; O -1.81 2.28 0.90; Si -0.90 -1.20 -2.81; Si 0.75 1.33 -2.91; O -0.05 0.03 -3.45; O -1.32 0.88 3.12; C -0.39 2.64 -2.30; O 0.08 -2.45 -2.55"}, "cell 3": {"from_its_crystal_eV": 4.47, "charge_correction_in_that_eV": 0.5, "film's_bonds_changed": {"broken": {"Si–C": 1, "C–H": 1}}, "neighbours_Å": "H 1.56, C 1.81, O 2.25, O 2.27, Si 2.28", "guest's_Bader_charge_e": 0.06, "cell's_moment_μB": 0, "highest_filled_level": {"over_the_film's_valence_edge_eV": -0.75, "share_on_the_guest": 0.67}, "lowest_empty_level": {"over_the_film's_valence_edge_eV": 2.39, "share_on_the_guest": 0.31}, "atoms_within_3.6_Å_of_the_guest_xyz": "H 0.92 -0.15 -1.25; C -1.41 -0.23 -1.12; O -0.80 0.18 2.10; O 1.91 0.43 1.16; Si 0.30 -2.17 0.61; H -1.86 0.66 -1.58; H -1.88 -1.17 -1.41; O -1.00 -2.40 1.59; O 1.65 -2.13 1.53; H 1.21 2.82 -0.82; Si 1.96 2.08 1.41; O 0.55 2.42 2.14; Si -1.57 -1.26 2.60; Si -0.79 1.73 2.76; Si 2.55 -0.86 2.03; O 0.45 -3.36 -0.46"}}}, "+2": {"mean_from_its_crystal_eV": {"r²SCAN": 8.18, "r²SCAN+rVV10": 8.1, "PBEsol": 8.3}, "mean_from_the_free_atom_eV": {"r²SCAN": 1.07, "r²SCAN+rVV10": 0.53, "PBEsol": -0.07, "HSE06": 1.05, "DD-PBE0": 0.83}, "r²SCAN_lowest_sites": {"cell 1": {"from_its_crystal_eV": 7.9, "charge_correction_in_that_eV": 2.03, "film's_bonds_changed": "none", "neighbours_Å": "O 2.09, O 2.10, O 2.12, O 2.14", "guest's_Bader_charge_e": 1.1, "cell's_moment_μB": 1.0, "guest's_Hirshfeld_moment_μB": 0.87, "highest_filled_level": {"over_the_film's_valence_edge_eV": -1.34, "share_on_the_guest": 0.76}, "lowest_empty_level": {"over_the_film's_valence_edge_eV": 0.28, "share_on_the_guest": 0.8}, "atoms_within_3.6_Å_of_the_guest_xyz": "O 1.70 0.22 -1.20; O -1.56 0.06 1.40; O 0.75 0.76 1.83; O -0.90 -0.99 -1.67; O 0.02 1.99 -1.95; Si -0.69 0.66 2.71; Si 2.98 -0.43 -0.30; O 2.41 -1.82 0.30; O 0.10 -2.93 0.88; Si -2.53 -0.49 -1.72; Si 1.62 1.73 -2.01; O -2.43 1.12 -1.72; Si -2.89 -0.99 1.26; O -3.20 -0.99 -0.33; O 3.21 0.61 0.93; Si 1.43 -3.09 -0.07; Si -0.10 -2.19 -2.61; O 0.96 -2.89 -1.61; Si 2.39 0.92 2.30"}, "cell 2": {"from_its_crystal_eV": 8.47, "charge_correction_in_that_eV": 1.96, "film's_bonds_changed": {"broken": {"Si–C": 2}, "made": {"Si–O": 1}}, "neighbours_Å": "C 2.02, C 2.03, H 2.15, H 2.19, Si 2.27", "guest's_Bader_charge_e": 0.02, "cell's_moment_μB": 1.0, "guest's_Hirshfeld_moment_μB": 0.8, "lowest_empty_level": {"over_the_film's_valence_edge_eV": -1.35, "share_on_the_guest": 0.69}, "atoms_within_3.6_Å_of_the_guest_xyz": "C 0.21 -1.70 -1.06; C -1.11 -0.60 1.59; H 0.52 1.67 1.25; H 1.69 0.57 -1.28; Si -2.14 0.17 -0.74; H 2.35 -0.66 -0.05; H -0.59 -1.50 1.93; H 0.82 -2.34 -0.41; H -0.96 0.20 2.32; H 0.81 -1.45 -1.94; H 0.85 2.48 -0.39; C 2.56 0.21 -0.68; H -0.70 -2.21 -1.37; C 0.49 2.60 0.64; H -2.18 -0.81 1.51; H 2.93 1.03 -0.07; H -0.51 3.03 0.66; O -2.87 -1.19 -1.10; O -3.13 1.20 0.07; O -2.37 1.25 -2.13; H 1.52 0.16 3.15"}, "cell 3": {"from_its_crystal_eV": 8.16, "charge_correction_in_that_eV": 1.99, "film's_bonds_changed": "none", "neighbours_Å": "O 1.99, O 2.04, O 2.07, O 2.11", "guest's_Bader_charge_e": 1.04, "cell's_moment_μB": 1.0, "guest's_Hirshfeld_moment_μB": 0.84, "highest_filled_level": {"over_the_film's_valence_edge_eV": -1.31, "share_on_the_guest": 0.79}, "lowest_empty_level": {"over_the_film's_valence_edge_eV": -0.15, "share_on_the_guest": 0.77}, "atoms_within_3.6_Å_of_the_guest_xyz": "O 1.69 0.46 0.96; O -1.50 -0.23 -1.36; O 0.62 -1.36 -1.43; O -0.48 1.26 1.62; Si -0.88 -1.60 -2.15; Si 1.10 1.54 2.13; H -1.84 2.51 -0.06; Si 3.11 0.38 -0.01; O -2.82 0.19 1.53; Si 2.09 -2.23 -1.25; O 3.08 -1.14 -0.56; Si -2.83 0.83 -1.60; Si -1.93 1.09 2.53; H 2.31 1.29 -2.14; C -2.30 2.50 -1.04"}}}}, "doubts": ["Some of these results are doubtful; see the notes after them."], "notes_on_the_results": {"doubts": ["At charge +2, the cells' sites rank quite differently in DD-PBE0 than in r²SCAN, so the mean there is probably too high, and its levels unsure."]}, "run_times": ["the guest's starting places, by geometry alone, 3 runs: 57 to 59 s each on 4 vCPUs (Intel Xeon).", "relaxations with a learned potential, and not DFT, 24 runs (144 atoms): 7 to 47 s each on one shared H100.", "relaxations at each charge, in r²SCAN at the searches' cutoff, in our DFT code, 3 runs (144 atoms): 2,663 to 3,555 s each on 16 vCPUs (Intel Xeon 6975P-C).", "single points in r²SCAN, then r²SCAN+rVV10, then PBEsol, with the search for lower states, in our DFT code, 15 runs (143 to 144 atoms): 48 to 351 s each on 8 vCPUs (AMD EPYC, AMD EPYC 9755, Intel Xeon).", "single points in HSE06, then DD-PBE0, with the search for lower states, in our DFT code, 3 runs (143 atoms): 13 to 17 s each on one H200.", "single points in HSE06, then DD-PBE0, with the search for lower states, in our DFT code, 12 runs (144 atoms): 27 to 56 s each on one H100.", "relaxations of the film with the guest taken out, in r²SCAN at the searches' cutoff, in our DFT code, 3 runs (143 atoms): 689 to 1,520 s each on 4 vCPUs (AMD EPYC 9755, Intel Xeon).", "single points in r²SCAN, with the search for lower states, in our DFT code, 3 runs (143 atoms): 41 to 113 s each on 8 vCPUs (AMD EPYC 9755).", "relaxations at each charge, in r²SCAN at the searches' cutoff, in our DFT code (144 atoms): 2,046 s on 4 vCPUs (Intel Xeon).", "the free atom in r²SCAN, in our DFT code (1 atoms): 272 s on 8 vCPUs (AMD EPYC).", "the free atom in r²SCAN+rVV10, in our DFT code (1 atoms): 353 s on 8 vCPUs (AMD EPYC).", "the free atom in PBEsol, in our DFT code (1 atoms): 389 s on 8 vCPUs (AMD EPYC).", "the free atom in HSE06, in our DFT code (1 atoms): 138 s on 8 vCPUs (AMD EPYC).", "the free atom in DD-PBE0, in our DFT code (1 atoms): 139 s on 8 vCPUs (AMD EPYC).", "the guest's own crystal, relaxed in r²SCAN, in our DFT code (1 atoms): 13 s on 8 vCPUs (AMD EPYC).", "the guest's own crystal, relaxed in r²SCAN+rVV10, in our DFT code (1 atoms): 15 s on 8 vCPUs (AMD EPYC).", "the guest's own crystal, relaxed in PBEsol, in our DFT code (1 atoms): 10 s on 8 vCPUs (AMD EPYC)."]}